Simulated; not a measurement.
{"formula": "Ba2CaCr2F14", "space_group": "P2/c", "property": "effective masses", "method": {"name": "r²SCAN+U without spin–orbit coupling or phonons, as the bare bands' conductivity masses, averaged over each edge's carriers at 300 K", "program": "The DFT code and BoltzTraP2 26.3.1"}, "notes": ["A carrier's mass is the harmonic mean over directions.", "The distance to the next band is the least at one k-point, among the states within 0.1 eV of the edge.", "A density-of-states mass is that of one band with both spins which would hold as many carriers.", "The moments are held in their order, which a real crystal may have lost at 300 K. Another order, even of nearly the same energy, can halve or double a heavy mass.", "Values are capped at 50 mₑ. A heavier mass is only rough, and the interpolation's noise can make it far too light.", "These masses can depend strongly on the U, and with the same U two codes differed by a quarter in one of our tests. Real carriers in such a crystal may hop as small polarons, which are left out.", "Coordinates of k are in the reciprocal axes of the conventional cell.", "The remaining notes are on the crystal's structure and ground state.", "In our tests on five chlorides and bromides, the gap in r²SCAN with a U was up to 1.5 eV too narrow. We have tested no fluoride, whose gap may be several eV too narrow.", "r²SCAN+U can choose the wrong magnetic order, or give one to a crystal that really has none."], "caution": "Some of these results are doubtful; see the notes after them.", "values": {"electron_mass_mₑ": "over 50", "electron_masses_by_direction_mₑ": {"at 7° from the normal to the bc plane": "over 50", "along b": "over 50", "at 7° from c": "over 50"}, "electron_density_of_states_mass_mₑ": 21, "effective_density_of_conduction_states_at_300_K_per_cm3": 2.3e+21, "conduction_bottom_at": "near k = (0.39, 0.17, −0.11)", "distance_to_the_next_conduction_band_of_its_spin_eV": 0.0, "distance_to_the_conduction_bottom_of_the_other_spin_eV": 1.48, "hole_mass_mₑ": 14, "hole_masses_by_direction_mₑ": {"along a": 6.1, "along b": 22, "normal to the ab plane": "over 50"}, "hole_density_of_states_mass_mₑ": 8.3, "effective_density_of_valence_states_at_300_K_per_cm3": 6e+20, "valence_top_at": "zone-boundary point k = (0, 0.5, 0)", "distance_to_the_next_valence_band_of_its_spin_eV": 0.0, "distance_to_the_valence_top_of_the_other_spin_eV": 0.29}, "structure": {"cell": {"a": 5.642, "b": 5.12, "c": 20.514, "beta": 105.79}, "sites": [["Ba", "4g", 0.1865, 0.2366, 0.4282], ["Ca", "2e", 0, 0.7684, 0.25], ["Cr", "4g", 0.3557, 0.1959, 0.616], ["F", "4g", 0.0677, 0.3052, 0.555], ["F", "4g", 0.1661, 0.0484, 0.6685], ["F", "4g", 0.1049, 0.4667, 0.3234], ["F", "4g", 0.3842, 0.4866, 0.6606], ["F", "4g", 0.3061, 0.1042, 0.0629], ["F", "4g", 0.3644, 0.0518, 0.8315], ["F", "4g", 0.5307, 0.3171, 0.556]], "relaxed_in": "r²SCAN+U (U = 1 eV on Cr)", "starting_structure": "a calculated one from the Materials Project"}, "ground_state": {"method": "r²SCAN+U", "program": "dft", "energy_above_hull_meV_per_atom": 83, "magnetic_order": "ferromagnetic", "kind_of_order_is_decided_in_this_method": false}, "notes_on_the_results": {"notes": ["Electrons, whose edge lies at a point near k = (0.39, 0.17, −0.11): 60 mₑ at 7° from the normal to the bc plane, 120 along b and 300 at 7° from c, with a harmonic mean of 110. Their density-of-states mass, that of one band with both spins which would hold as many carriers as all their valleys do, is 20.5 mₑ. At the edge's own wavevector, the next band of its spin lies 0.02 eV higher. Among the states within 0.1 eV of the edge, that vertical distance falls to zero. The other spin's edge lies about 1.48 eV higher.", "Holes, whose edge lies at the zone-boundary point k = (0, 0.5, 0): 6.11 mₑ along a, 21.7 along b and 400 normal to the ab plane, with a harmonic mean of 14.1. Their density-of-states mass, that of one band with both spins which would hold as many carriers as all their valleys do, is 8.27 mₑ. At the edge's own wavevector, the next band of its spin lies 0.01 eV lower. Among the states within 0.1 eV of the edge, that vertical distance falls to zero. The other spin's edge lies about 0.29 eV lower.", "HSE06 puts the conduction bottom at Γ, so the electrons' masses may differ from these.", "The gap of these bands, 1.15 eV, is well under HSE06's, 2.94, but HSE06 can overstate the gaps of such compounds, so either may be the nearer.", "A check of the slopes at some points suggests that the interpolation makes the electrons about 8% too heavy.", "The remaining notes are on the crystal's structure and ground state.", "The crystal's relaxation moved far from the starting structure.", "The magnetic order is undecided, since the lowest states are too close to rank with confidence."], "on_the_method": {"known_error": "We have no test on magnets or on bands as narrow as its electrons' and holes', whose masses depend strongly on the functional and the U, and whose real carriers often hop as small polarons."}}, "run_times": {"this_property": ["r²SCAN+U single point with band energies, 7 runs (38 atoms, 64 k-points, spin-polarised): from 40 s (bands at 1 k-point) to 4.4 min (bands at 160 k-points) on 16 vCPUs (Intel Xeon), summing to 17 min.", "BoltzTraP2, band interpolation and Boltzmann transport (38 atoms, 22 bands, 84 irreducible k-points): 5 s on 4 vCPUs (AMD EPYC).", "Together these used 4.5 vCPU-hours."]}}